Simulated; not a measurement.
{"material": "amorphous B₀.₅Si₀.₅O₁.₅N₀.₁₇ on GaN", "family": "amorphous insulators on GaN and silicon carbide", "design": {"channel": "GaN", "host": "Si", "guest": "B", "share": 0.5, "nitrogen": 0.1}, "what": "one cell of amorphous B₀.₅Si₀.₅O₁.₅N₀.₁₇", "formula": "B24N8O72Si24", "method": "Quenched from the melt with the learned potential PET-MAD, which also gave the vibrations, and relaxed with its cell in r²SCAN (our DFT code). The gap with vibrations is from one snapshot, so its difference from the gap at rest is noisy. A gap is at Γ. It passes over one filled level for every 20 anions, and up to as many empty ones that are spread over fewer than ten atoms. The optical permittivity is from r²SCAN in VASP.", "check_against_measurements": {"summary": "Barriers for holes were compared with 18 photoemission values from three groups, mostly of simple oxides on GaN. A change of insulator within one group's values was 0.63 eV off, against 1.03 eV for predicting no change, but among the metal oxides alone it was hardly better than predicting no change. Barriers for electrons failed the same check (1.6 eV off, no better than no change), and oxynitrides, the interface's own dipole and the other properties are unchecked.", "properties": {"barrier for holes": {"bar": "missed, with an error in a change of 0.63 eV, where 0.5 was allowed and predicting no change gives 1.03", "least_change_taken_as_resolved": "0.65 eV"}}, "failed": {"barrier for electrons": "an error in a change of 1.63 eV, against a bar of 0.50 and 1.60 for predicting no change"}}, "caveats": ["The hybrid's gaps of these glasses can miss those of real films by about 2 eV either way. Silica's is 9.9 eV against a measured 8.9 (Afanas'ev and Stesmans, 2000), and MgO's barriers on GaN are 2.3 eV for holes and 0.1 for electrons, against a measured 1.2 and 2.8 (Supardan and colleagues, 2019)."], "caution": "Some of these results are doubtful; see the notes after them.", "quench_ps": 13.8, "partly_crystallised": false, "density_g_cm3": 1.933, "optical_permittivity_zz": 2.159, "gap_ev": {"r2scan": 5.202, "hse06": 6.248, "dielectric_dependent_pbe0": 9.005, "dielectric_dependent_pbe0_with_vibrations": 8.838}, "cations": {"B": {"anions_around": 3.0, "median_bond_angstrom": 1.368}, "Si": {"anions_around": 3.958, "median_bond_angstrom": 1.624}}, "largest_force_left_ev_angstrom": 0.028, "structure_from_learned_potential": {"lattice_angstrom": [[12.281, 0.0, 0.0], [0.0, 12.281, 0.0], [0.0, 0.0, 12.281]], "sites_fractional": [["B", 0.4504, 0.3319, 0.1265], ["O", 0.5396, 0.0611, 0.4445], ["Si", 0.9213, 0.508, 0.8519], ["O", 0.3311, 0.4625, 0.897], ["O", 0.3105, 0.4473, 0.2729], ["O", 0.9653, 0.4282, 0.9447], ["B", 0.1549, 0.7588, 0.6588], ["O", 0.0607, 0.7046, 0.6809], ["N", 0.2393, 0.7074, 0.5933], ["O", 0.1257, 0.7043, 0.4306], ["Si", 0.9636, 0.409, 0.4328], ["Si", 0.4308, 0.9935, 0.4658], ["O", 0.8565, 0.7442, 0.712], ["N", 0.3118, 0.6325, 0.7967], ["Si", 0.3366, 0.4783, 0.0289], ["Si", 0.9758, 0.3183, 0.0141], ["B", 0.7649, 0.7964, 0.6804], ["O", 0.3837, 0.7995, 0.877], ["O", 0.6971, 0.8398, 0.7579], ["O", 0.1265, 0.4236, 0.2873], ["Si", 0.3512, 0.5156, 0.4781], ["Si", 0.0057, 0.6661, 0.3911], ["O", 0.7902, 0.5201, 0.8771], ["B", 0.4396, 0.8481, 0.6299], ["O", 0.3094, 0.6329, 0.426], ["O", 0.4464, 0.7455, 0.6656], ["O", 0.9909, 0.3615, 0.1356], ["O", 0.4056, 0.9327, 0.7083], ["Si", 0.1004, 0.4164, 0.7499], ["O", 0.0272, 0.0157, 0.6989], ["O", 0.9872, 0.9911, 0.5139], ["Si", 0.714, 0.4969, 0.1764], ["O", 0.6949, 0.7816, 0.1498], ["O", 0.5547, 0.9247, 0.8559], ["O", 0.9907, 0.5375, 0.4112], ["Si", 0.0939, 0.9341, 0.7786], ["O", 0.5416, 0.8824, 0.2529], ["O", 0.5309, 0.2863, 0.0663], ["O", 0.7359, 0.973, 0.2394], ["O", 0.8499, 0.1446, 0.1809], ["O", 0.4748, 0.3564, 0.2337], ["B", 0.6342, 0.9271, 0.7782], ["Si", 0.6718, 0.8598, 0.2537], ["O", 0.6384, 0.4285, 0.4697], ["O", 0.9608, 0.3184, 0.3353], ["Si", 0.3481, 0.6544, 0.6652], ["B", 0.1541, 0.4091, 0.5362], ["B", 0.1584, 0.1205, 0.1826], ["N", 0.4507, 0.4467, 0.4091], ["B", 0.6383, 0.2858, 0.0918], ["B", 0.9542, 0.0109, 0.6171], ["Si", 0.0177, 0.7504, 0.151], ["O", 0.6875, 0.1638, 0.3297], ["O", 0.6922, 0.3771, 0.1288], ["O", 0.869, 0.0647, 0.381], ["O", 0.376, 0.9706, 0.3481], ["O", 0.7155, 0.7993, 0.363], ["O", 0.9933, 0.6875, 0.2629], ["B", 0.3156, 0.7124, 0.8831], ["O", 0.2349, 0.0924, 0.1075], ["O", 0.7658, 0.4903, 0.297], ["Si", 0.7286, 0.0705, 0.6301], ["B", 0.1876, 0.6372, 0.0365], ["O", 0.1388, 0.2266, 0.2122], ["O", 0.8426, 0.4168, 0.483], ["O", 0.1618, 0.9998, 0.8655], ["B", 0.8066, 0.1933, 0.0901], ["B", 0.1445, 0.2383, 0.8873], ["O", 0.6445, 0.0226, 0.7182], ["B", 0.5158, 0.5649, 0.1337], ["B", 0.4123, 0.416, 0.3038], ["O", 0.3439, 0.901, 0.1382], ["O", 0.3868, 0.5436, 0.603], ["O", 0.1584, 0.5064, 0.8277], ["O", 0.7539, 0.7015, 0.947], ["Si", 0.055, 0.3237, 0.2417], ["O", 0.9939, 0.9225, 0.3359], ["Si", 0.9707, 0.7328, 0.7755], ["O", 0.0085, 0.8462, 0.8319], ["B", 0.2662, 0.5292, 0.8374], ["B", 0.5436, 0.3809, 0.4431], ["N", 0.2344, 0.4373, 0.4564], ["Si", 0.423, 0.9211, 0.8573], ["Si", 0.4317, 0.9512, 0.2273], ["O", 0.0751, 0.8678, 0.1699], ["O", 0.9089, 0.7349, 0.4519], ["B", 0.2574, 0.0718, 0.8579], ["O", 0.1756, 0.4313, 0.6423], ["B", 0.7675, 0.5899, 0.9616], ["B", 0.9495, 0.9945, 0.4089], ["O", 0.5345, 0.2707, 0.4405], ["B", 0.057, 0.9453, 0.2464], ["N", 0.4396, 0.561, 0.0637], ["B", 0.2217, 0.4346, 0.3391], ["O", 0.1757, 0.86, 0.7008], ["O", 0.4615, 0.8781, 0.5274], ["O", 0.2479, 0.7041, 0.9703], ["O", 0.2206, 0.5348, 0.0639], ["Si", 0.7771, 0.7371, 0.4623], ["O", 0.868, 0.2419, 0.012], ["O", 0.9006, 0.7716, 0.0936], ["Si", 0.7829, 0.7177, 0.0778], ["O", 0.9654, 0.633, 0.8604], ["O", 0.4446, 0.0615, 0.1501], ["O", 0.3532, 0.3574, 0.0796], ["O", 0.0783, 0.2464, 0.977], ["N", 0.7772, 0.5751, 0.0816], ["Si", 0.3399, 0.0208, 0.0696], ["O", 0.3504, 0.0489, 0.5568], ["O", 0.5968, 0.563, 0.2017], ["O", 0.2347, 0.1781, 0.8942], ["B", 0.2234, 0.6824, 0.4802], ["O", 0.2895, 0.0818, 0.7396], ["O", 0.9722, 0.4555, 0.7404], ["B", 0.343, 0.0283, 0.6657], ["O", 0.6954, 0.1925, 0.0773], ["O", 0.0977, 0.0473, 0.2401], ["O", 0.8451, 0.017, 0.6477], ["N", 0.3537, 0.0163, 0.9287], ["Si", 0.7462, 0.4882, 0.4291], ["O", 0.0549, 0.3627, 0.5153], ["N", 0.7016, 0.1676, 0.5514], ["Si", 0.6193, 0.1686, 0.4449], ["Si", 0.7841, 0.0881, 0.282], ["O", 0.7375, 0.6126, 0.4704], ["O", 0.0921, 0.6758, 0.0754], ["O", 0.7378, 0.8021, 0.5722], ["O", 0.1146, 0.2944, 0.794]]}, "structure_after_r2scan": {"lattice_angstrom": [[12.665, 0.329, 0.223], [0.329, 12.224, 0.014], [0.223, 0.014, 12.205]], "sites_fractional": [["B", 0.4596, 0.3227, 0.1161], ["O", 0.5501, 0.0681, 0.4562], ["Si", 0.928, 0.514, 0.8546], ["O", 0.3317, 0.4586, 0.8893], ["O", 0.304, 0.4161, 0.2681], ["O", 0.9698, 0.439, 0.9536], ["B", 0.1511, 0.7603, 0.6586], ["O", 0.0575, 0.7131, 0.679], ["N", 0.2313, 0.7058, 0.5875], ["O", 0.1096, 0.6931, 0.4389], ["Si", 0.9522, 0.4139, 0.4376], ["Si", 0.4437, 0.0049, 0.4696], ["O", 0.8601, 0.7579, 0.7154], ["N", 0.3113, 0.6301, 0.7891], ["Si", 0.3429, 0.4697, 0.0213], ["Si", 0.9776, 0.328, 0.0236], ["B", 0.7655, 0.8006, 0.6846], ["O", 0.3952, 0.7848, 0.8704], ["O", 0.6914, 0.8375, 0.7622], ["O", 0.1228, 0.4183, 0.2886], ["Si", 0.3375, 0.505, 0.4701], ["Si", 0.9985, 0.6653, 0.3878], ["O", 0.7991, 0.5265, 0.874], ["B", 0.4376, 0.8446, 0.6219], ["O", 0.2906, 0.6213, 0.4166], ["O", 0.435, 0.7385, 0.6462], ["O", 0.9856, 0.3683, 0.1469], ["O", 0.4034, 0.9263, 0.7072], ["Si", 0.1077, 0.4134, 0.7542], ["O", 0.0247, 0.0158, 0.701], ["O", 0.9793, 0.9781, 0.5208], ["Si", 0.709, 0.5006, 0.1706], ["O", 0.7051, 0.7892, 0.1539], ["O", 0.545, 0.9251, 0.8557], ["O", 0.9718, 0.5393, 0.4036], ["Si", 0.091, 0.9354, 0.7833], ["O", 0.5574, 0.9116, 0.247], ["O", 0.5461, 0.2869, 0.0549], ["O", 0.7533, 0.9781, 0.2362], ["O", 0.8573, 0.1529, 0.1862], ["O", 0.4755, 0.3413, 0.226], ["B", 0.6293, 0.928, 0.783], ["Si", 0.6813, 0.8745, 0.2537], ["O", 0.6224, 0.4526, 0.4575], ["O", 0.9617, 0.3163, 0.3464], ["Si", 0.3403, 0.6517, 0.6541], ["B", 0.1463, 0.4057, 0.5355], ["B", 0.1491, 0.1123, 0.1868], ["N", 0.4399, 0.4386, 0.3989], ["B", 0.6479, 0.2882, 0.0856], ["B", 0.9504, 0.0066, 0.6252], ["Si", 0.0203, 0.7474, 0.1439], ["O", 0.6956, 0.1646, 0.3367], ["O", 0.6924, 0.3813, 0.1223], ["O", 0.874, 0.0611, 0.3838], ["O", 0.3924, 0.994, 0.3508], ["O", 0.7115, 0.8146, 0.3678], ["O", 0.0039, 0.6856, 0.2583], ["B", 0.3233, 0.7051, 0.8783], ["O", 0.2268, 0.0775, 0.1141], ["O", 0.7564, 0.4957, 0.2913], ["Si", 0.7308, 0.0737, 0.6428], ["B", 0.1974, 0.634, 0.0341], ["O", 0.1308, 0.22, 0.2157], ["O", 0.8289, 0.4215, 0.4806], ["O", 0.1548, 0.0007, 0.868], ["B", 0.8165, 0.2006, 0.094], ["B", 0.1465, 0.2373, 0.9002], ["O", 0.6471, 0.0257, 0.7299], ["B", 0.5128, 0.5591, 0.1235], ["B", 0.4062, 0.3966, 0.2974], ["O", 0.3618, 0.9024, 0.1489], ["O", 0.3744, 0.5362, 0.5925], ["O", 0.1646, 0.5075, 0.8207], ["O", 0.7624, 0.7101, 0.9469], ["Si", 0.0513, 0.3228, 0.2481], ["O", 0.9975, 0.9125, 0.3402], ["Si", 0.9698, 0.7413, 0.7775], ["O", 0.0059, 0.8513, 0.8372], ["B", 0.2684, 0.5275, 0.8302], ["B", 0.5405, 0.3898, 0.4363], ["N", 0.2268, 0.4273, 0.4536], ["Si", 0.4194, 0.9102, 0.8558], ["Si", 0.4419, 0.9686, 0.2263], ["O", 0.0659, 0.8677, 0.1612], ["O", 0.8999, 0.7396, 0.4432], ["B", 0.2506, 0.0641, 0.8632], ["O", 0.1759, 0.413, 0.6406], ["B", 0.7721, 0.5966, 0.9592], ["B", 0.9497, 0.9854, 0.4141], ["O", 0.5477, 0.2796, 0.4457], ["B", 0.0512, 0.9399, 0.2452], ["N", 0.4414, 0.548, 0.0544], ["B", 0.2164, 0.4196, 0.3366], ["O", 0.1744, 0.8566, 0.7072], ["O", 0.4693, 0.8829, 0.5237], ["O", 0.2614, 0.6988, 0.9712], ["O", 0.2295, 0.5302, 0.0637], ["Si", 0.7728, 0.7444, 0.4616], ["O", 0.8753, 0.2541, 0.0177], ["O", 0.9052, 0.7623, 0.0907], ["Si", 0.7889, 0.7196, 0.0782], ["O", 0.9666, 0.6385, 0.86], ["O", 0.434, 0.0741, 0.1406], ["O", 0.3659, 0.3467, 0.0674], ["O", 0.0802, 0.2517, 0.9903], ["N", 0.7755, 0.578, 0.0791], ["Si", 0.3368, 0.016, 0.0721], ["O", 0.3603, 0.0582, 0.5631], ["O", 0.5898, 0.5654, 0.1908], ["O", 0.2321, 0.1697, 0.9074], ["B", 0.2087, 0.6739, 0.478], ["O", 0.2845, 0.0776, 0.7447], ["O", 0.9826, 0.4556, 0.7458], ["B", 0.3448, 0.0286, 0.6698], ["O", 0.7102, 0.1947, 0.0769], ["O", 0.0858, 0.0426, 0.2422], ["O", 0.8454, 0.019, 0.6623], ["N", 0.3426, 0.0008, 0.931], ["Si", 0.7359, 0.4967, 0.4245], ["O", 0.0438, 0.379, 0.5217], ["N", 0.704, 0.1693, 0.5604], ["Si", 0.6277, 0.1723, 0.4537], ["Si", 0.7942, 0.0906, 0.2856], ["O", 0.7332, 0.6218, 0.4669], ["O", 0.1, 0.6765, 0.0654], ["O", 0.7392, 0.8066, 0.5768], ["O", 0.1212, 0.2938, 0.8061]]}, "notes_on_the_results": {"known_limit": "Against 12 measured cases on GaN and SiC, ten of this method's conduction edges were within about 0.8 eV, as often high as low. MgO's was about 3 eV too low, and that of an oxide of Al and Ti 1.5 eV too high. So a change in the barrier for electrons between insulators was no better than predicting none. "}, "run_times": ["r²SCAN and HSE06 on the channel's crystal in our DFT code (4 atoms): 11 s on 16 vCPUs (Intel Xeon).", "melt, quench and vibrations of the glass with PET-MAD, 6 runs (128 atoms): 2,780 to 3,045 s each on 4 vCPUs (AMD EPYC).", "r²SCAN relaxation of the glass in our DFT code, 6 runs (128 atoms): 94 to 428 s each on 16 vCPUs (AMD EPYC, Intel Xeon).", "levels of the glass in our DFT code, once with HSE06 and twice with dielectric-dependent PBE0, 6 runs (128 atoms): 265 to 539 s each on 16 vCPUs (AMD EPYC, Intel Xeon).", "melt and quench of the insulator on the channel with PET-MAD, 10 runs (310 atoms): 1,288 to 3,826 s each on 16 vCPUs (AMD EPYC).", "r²SCAN relaxation of the stack in our DFT code, 10 runs (400 atoms): 438 to 1,056 s each on 16 vCPUs (AMD EPYC, Intel Xeon)."]}